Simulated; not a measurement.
{"series": "Guests put into the same voids of amorphous Ti₄₇N₃₃O₂₀, in which only the guest changes", "guest": "La", "host": "amorphous Ti₄₇N₃₃O₂₀", "what": "One extra La atom, put in turn into each cell's roomiest void and the roomiest that lies 4.5 Å or more from that, and the lowest way that was found out of the place in which it comes to rest. That can be the site of a host atom, which it has pushed away. These are single hops, often uphill or with neighbours moving too, and not a path across the film.", "method": "Plane-wave PAW DFT in our DFT code, in neutral cells at the host's own lattice, with a Gaussian smearing of 0.1 eV and no vibrational terms. r²SCAN relaxed the atoms to about 0.025 eV/Å, and ran climbing-image elastic bands to 0.06, at the one k-point (¼, ¼, ¼) and without the program's default test that a top has only one unstable direction. Its energies are single points with a search for lower electronic states, on a shifted 2×2×2 mesh, with a smooth cutoff centred on 540 eV, and are extrapolated to no smearing. PBEsol and RPBE have the same structures, scaled to the host's volume in that functional, with no relaxation or search of their own, so a very low barrier can come out negative. They start from r²SCAN's state, or for a foreign guest from V to Ni afresh, with a moment on it.", "search": "The learned potential PET-MAD-S 1.6 let the guest fall, up to six times, to any lower state that it found within 2 Å or behind a barrier under 0.3 eV. It then pulled it in up to 16 directions until it rested in a well 2 Å or more away, and relaxed up to six of those paths. r²SCAN ran up to four of the lowest. From r²SCAN's start, another learned potential then made bands to up to 32 points around the guest, and r²SCAN ran up to three of the lowest. Where r²SCAN met a lower start, both searches proposed again from there, for up to six rounds in all. r²SCAN's lowest band from the last start that moves the guest 1.8 Å or more is given, with any that ends in a well preferred.", "definitions": "The solution energy is the cell's with the guest, less the host's and that of an atom of the guest's element. Where the host relaxed to a lower state once the guest was taken out, that state is the reference (host_settled_by_eV). The barrier is the path's top over its start, and the top over the element is the sum of those two. Any settling of the glass along the path counts in its top and end. An element's reference is its crystal, relaxed in each functional: double hexagonal close-packed La. A rate is (kT/h) exp(−barrier/kT), with that prefactor assumed, for a guest that is already at the start. It ignores the hop back, and so is no rate of diffusion. Neighbours lie within 0.45 Å of the sum of the two covalent radii. Charges and volumes are Bader's, and are null where the program warned of unstable basins at or beside the guest, and for Be, whose charges proved erratic. Moments are Hirshfeld's, and in a host that is otherwise no magnet a small one on the cell alone may be an artefact. atoms_near lists those within 3.6 Å of the guest, by their x, y and z from it in Å. band is at the one k-point, and gives each image's distance of the guest from its start in Å, and its energy in eV. Of the other bands, an unfinished one was usually stopped as too high, so its top is no saddle, and one to no well ends under 0.05 eV below its top. band's_warnings are the program's own codes. estimated_change_at_a_relaxed_volume_eV comes from the pressures and the bulk modulus, and isn't included in any value.", "lab_check": "This missed its check. It rests on three loose measurements of Cu's activation energy, with a mark of 25% on average. The last probably includes the energy of solution, and our mean top over the element is 58% under it. We found no value that we could use for amorphous Ta–N, Ta–Si–N, Ti–Si–N, W–N or a carbide. In 32 scored cases in metallic glasses the same barrier was on average 53% off, and too low in all. So these single hops' barriers and rates shouldn't be taken for those of long-range diffusion. No solution energy was checked.", "known_errors": "Sites differ, so in nitrides and carbides a case's mean solution energy has a standard error of about 0.24 eV (34% of its typical size), and its mean barrier one of 0.23 eV (18%). In other hosts those are 0.16 eV (26%) and 0.18 eV (16%). A missed path leaves a barrier too high, and a missed site leaves a solution energy too high and usually its barrier too low. A settling of the glass that no run exposed counts as binding, and leaves a solution energy too low. The later rounds of the search lowered the first round's top by over 0.1 eV in 161 of 791 voids. In 5% of hops the motion across the top is chiefly the host's, so the barrier of the guest's own step may differ. In 15 cases, a search twice as hard from another seed moved 90 solution energies by a mean of 0.24 eV (31% of their mean size): 22 down and 14 up by over 0.1 eV, and at worst by 2.0. It moved 88 barriers by a mean of 0.29 eV (22% of their mean size): 22 down and 24 up by over 0.1 eV, and at worst by 2.5. It moved those 15 cases' mean barriers by a mean of 0.16 eV (12% of their mean size). Going from the one k-point to the mesh moved 1309 barriers of voids and vacancies by a mean of 0.05 eV (5% of their mean size), and a 3×3×3 mesh then moved 16 voids' barriers by a mean of 0.02 eV (1% of their mean size). VASP's r²SCAN, on the same structures, differed from 23 barriers by a mean of 0.005 eV (0.5% of their mean size). The test of a top's order left 13 voids' barriers unchanged, 12 of them in metallic glasses. Three more, in trial cells of nitrides, gave no comparison, as the repeat found a lower start. No larger cell was tried.", "the_host": {"cells": "3 periodic cells with no surface, chosen from four or five for a low energy and no strong Bragg peak, though so small a cell can be partly ordered or demixed. Learned potentials quenched them from the melt (NEP89, under 1 GPa, at about 400 K/ps; PET-MAD-S 1.6 at about 700 K/ps), with springs to keep hot anions from pairing. The learned PET-MAD-S 1.6 annealed each briefly and kept whichever of 400 or more local disturbances, swaps of unlike atoms among them, lowered it, and r²SCAN relaxed it to about zero stress. Such a glass can still settle further, and a deposited film can be more porous, less pure or crystalline.", "atoms_in_a_cell": {"N": 40, "O": 24, "Ti": 56}, "in_r²SCAN_without_spin": {"density_g_cm3": 4.66, "one_cell's_rough_bulk_modulus_GPa": 180, "states_at_the_Fermi_level_per_eV_and_atom": 0.39, "mean_Bader_charges_e": {"N": -1.72, "O": -1.32, "Ti": 1.79}}}, "over_the_voids": {"solution_energy_eV": {"count": 6, "mean": {"r²SCAN": -1.08, "PBEsol": -1.44, "RPBE": -0.66}, "r²SCAN's_range": [-2.66, 0.81], "r²SCAN's_standard_error": 0.61, "methods'_agreement_beyond_0.05_eV": {"on_each_member's_sign": {"agree": 6, "disagree": 0}, "on_each_pair's_order": {"agree": 14, "disagree": 1}}}, "barrier_eV": {"count": 6, "mean": {"r²SCAN": 1.72, "PBEsol": 1.68, "RPBE": 1.62}, "r²SCAN's_range": [0.75, 3.08], "r²SCAN's_standard_error": 0.36, "methods'_agreement_beyond_0.05_eV": {"on_each_member's_sign": {"agree": 6, "disagree": 0}, "on_each_pair's_order": {"agree": 14, "disagree": 1}}}, "top_over_the_element_eV": {"count": 6, "mean": {"r²SCAN": 0.63, "PBEsol": 0.24, "RPBE": 0.96}, "r²SCAN's_range": [-0.68, 1.56], "r²SCAN's_standard_error": 0.35, "methods'_agreement_beyond_0.05_eV": {"on_each_member's_sign": {"agree": 4, "disagree": 2}, "on_each_pair's_order": {"agree": 13, "disagree": 2}}}}, "voids": [{"cell": 1, "doubts": ["Some of these results are doubtful; see the notes after them."], "solution_energy_eV": {"r²SCAN": -0.57, "PBEsol": -1.17, "RPBE": -0.25}, "barrier_eV": {"r²SCAN": 1.46, "PBEsol": 1.1, "RPBE": 1.56}, "top_over_the_element_eV": {"r²SCAN": 0.89, "PBEsol": -0.07, "RPBE": 1.31}, "end_over_start_eV": {"r²SCAN": 1.27, "PBEsol": 0.81, "RPBE": 1.25}, "log10_of_the_hop's_rate_per_s": {"100 °C": {"r²SCAN": -6.9, "PBEsol": -2.0, "RPBE": -8.2, "spread": 6.2}, "400 °C": {"r²SCAN": 2.2, "PBEsol": 4.9, "RPBE": 1.5, "spread": 3.4}}, "in_r²SCAN": {"start's_distance_from_the_void_Å": 0.6, "at_the_start": {"neighbours": {"N": {"count": 6, "shortest_Å": 2.38, "mean_Å": 2.71}, "O": {"count": 2, "shortest_Å": 2.36, "mean_Å": 2.44}, "Ti": {"count": 13, "shortest_Å": 2.93, "mean_Å": 3.35}}, "charge_e": 1.65, "volume_Å³": 17.9, "moment_μB": 0.0, "atoms_near": "O -0.92 1.34 -1.71; N -1.84 0.43 1.45; O 0.99 1.16 2.00; N 0.16 -1.69 1.92; N -1.03 -1.97 -1.38; N 1.31 -0.72 -2.35; N 2.65 -0.88 0.72; Ti -0.46 -0.02 2.90; Ti -0.73 -2.89 0.56; Ti 2.68 1.09 0.96; N 2.58 1.31 -0.97; Ti 1.27 1.24 -2.52; Ti -1.56 -0.38 -2.67; Ti 2.94 -0.80 -1.14; Ti 0.91 -2.57 -1.78; Ti -0.70 3.21 -0.55; Ti 2.01 -2.44 1.46; Ti -3.23 1.50 0.42"}, "host_atoms_displaced_over_1_Å_at_the_start": {}, "rise_in_the_cell's_pressure_on_insertion_GPa": 1.71, "estimated_change_at_a_relaxed_volume_eV": {"solution_energy": -0.06, "barrier": 0.06}, "at_the_top": {"neighbours": {"N": {"count": 6, "shortest_Å": 2.33, "mean_Å": 2.77}, "O": {"count": 2, "shortest_Å": 2.31, "mean_Å": 2.32}, "Ti": {"count": 12, "shortest_Å": 2.93, "mean_Å": 3.34}}, "charge_e": 1.73, "volume_Å³": 17.8, "moment_μB": 0.0, "cell's_moment_μB": 0.4, "atoms_near": "O -1.26 0.85 -1.74; O 0.30 1.09 2.03; N -0.18 -1.72 1.56; N 2.09 1.02 -1.28; N 2.40 -1.14 0.31; N -2.39 0.19 1.29; Ti -1.04 -0.11 2.73; Ti 0.74 0.98 -2.77; N -1.45 -2.21 -1.55; Ti 2.48 -1.11 -1.58; Ti -1.20 2.73 -1.08; N 0.85 -1.05 -2.90; Ti -1.12 -2.99 0.38; Ti 1.66 -2.64 1.07; Ti 3.24 0.78 0.38; Ti -1.94 -0.68 -2.78; Ti 0.62 2.88 1.81; Ti 0.45 -2.81 -1.98"}, "moving_most_across_the_top": "Ti, 4.2 Å from the guest", "at_the_end": {"neighbours": {"N": {"count": 5, "shortest_Å": 2.36, "mean_Å": 2.67}, "O": {"count": 2, "shortest_Å": 2.34, "mean_Å": 2.43}, "Ti": {"count": 12, "shortest_Å": 3.0, "mean_Å": 3.47}}, "charge_e": 1.8, "volume_Å³": 18.2, "moment_μB": 0.0, "cell's_moment_μB": 1.0}, "jump_Å": 2.73, "neighbours_left_behind": 11, "other_atoms_that_moved_over_1_Å": ["Ti 1.6", "O 1.4", "N 1.4", "Ti 1.0"], "band": [[0.0, 0.0], [0.1, 0.82], [0.5, 1.0], [0.5, 1.13], [0.6], [0.7, 1.25], [0.9, 0.73], [1.6, 0.62], [1.8, 0.79], [2.0, 1.14], [2.7, 1.14]], "band's_warnings": ["neb_end_point"], "other_bands'_tops_eV": ["1.54 (unfinished)", "4.67 (unfinished)", "3.02 (unfinished)"], "moved_with_spin": false, "rise_in_the_cell's_pressure_from_start_to_top_GPa": -1.94}, "notes_on_the_results": {"doubts": ["The motion across the top is chiefly that of other atoms, so the barrier of the hopping atom's own step may differ."]}}, {"cell": 1, "doubts": ["Some of these results are doubtful; see the notes after them."], "solution_energy_eV": {"r²SCAN": -2.66, "PBEsol": -2.91, "RPBE": -1.89}, "barrier_eV": {"r²SCAN": 1.98, "PBEsol": 1.9, "RPBE": 1.65}, "top_over_the_element_eV": {"r²SCAN": -0.68, "PBEsol": -1.01, "RPBE": -0.25}, "end_over_start_eV": {"r²SCAN": 1.05, "PBEsol": 1.08, "RPBE": 0.75}, "log10_of_the_hop's_rate_per_s": {"100 °C": {"r²SCAN": -13.8, "PBEsol": -12.8, "RPBE": -9.3, "spread": 4.5}, "400 °C": {"r²SCAN": -1.7, "PBEsol": -1.1, "RPBE": 0.8, "spread": 2.5}}, "host_settled_by_eV": {"r²SCAN": 0.93}, "in_r²SCAN": {"start's_distance_from_the_void_Å": 1.2, "at_the_start": {"neighbours": {"N": {"count": 3, "shortest_Å": 2.44, "mean_Å": 2.56}, "O": {"count": 3, "shortest_Å": 2.48, "mean_Å": 2.52}, "Ti": {"count": 12, "shortest_Å": 3.1, "mean_Å": 3.49}}, "charge_e": 1.91, "volume_Å³": 19.0, "moment_μB": 0.0, "cell's_moment_μB": 0.5, "atoms_near": "N 1.26 1.45 -1.51; N 0.27 -1.90 1.54; O -1.82 -0.17 -1.67; O -0.64 2.16 1.11; O 1.50 0.95 1.87; N 2.20 -1.48 -0.79; Ti -1.03 -2.91 0.35; O -2.63 -1.79 0.35; Ti 1.02 -0.67 2.99; Ti 2.49 -0.09 -2.13; N -1.36 2.51 -1.63; Ti 0.28 3.18 -0.79; N -0.34 -2.91 -1.60; O -1.16 -0.17 3.16; Ti -0.94 1.25 -3.01; Ti -3.41 -0.16 -0.43; Ti 2.34 -2.44 1.01; Ti -1.77 1.53 2.68"}, "host_atoms_displaced_over_1_Å_at_the_start": {"N": 5, "O": 2, "Ti": 7}, "rise_in_the_cell's_pressure_on_insertion_GPa": 0.25, "estimated_change_at_a_relaxed_volume_eV": {"solution_energy": 0.03, "barrier": 0.07}, "at_the_top": {"neighbours": {"N": {"count": 4, "shortest_Å": 2.41, "mean_Å": 2.67}, "O": {"count": 3, "shortest_Å": 2.45, "mean_Å": 2.64}, "Ti": {"count": 14, "shortest_Å": 3.23, "mean_Å": 3.66}}, "charge_e": 1.96, "volume_Å³": 20.5, "moment_μB": 0.0, "cell's_moment_μB": 0.8, "atoms_near": "N 0.50 -1.60 1.73; O -1.85 0.05 -1.60; N 1.13 1.68 -1.46; N 2.19 -1.26 -0.76; O -0.61 2.40 1.13; O 1.60 1.25 1.85; N -0.36 -2.69 -1.61; Ti 2.42 0.21 -2.13; Ti 1.16 -0.29 3.08; Ti 2.56 -1.98 1.13; O -1.15 -0.02 3.23; Ti -0.97 1.58 -2.89; Ti 0.22 3.38 -0.71; Ti -3.46 0.13 -0.63; N -1.48 2.82 -1.53"}, "moving_most_across_the_top": "Ti, 3.6 Å from the guest", "at_the_end": {"neighbours": {"N": {"count": 2, "shortest_Å": 2.37, "mean_Å": 2.39}, "O": {"count": 4, "shortest_Å": 2.47, "mean_Å": 2.51}, "Ti": {"count": 12, "shortest_Å": 3.2, "mean_Å": 3.64}}, "charge_e": 2.05, "volume_Å³": 20.2, "moment_μB": 0.0, "cell's_moment_μB": 0.7}, "jump_Å": 2.27, "neighbours_left_behind": 11, "other_atoms_that_moved_over_1_Å": ["Ti 2.6"], "band": [[0.0, 0.0], [0.1, 0.41], [0.1, 0.38], [0.2, 0.45], [0.1, 0.47], [0.1, 0.48], [0.1, 0.64], [0.3, 1.98], [0.6, 1.47], [1.2, 1.62], [2.3, 1.03]], "other_bands'_tops_eV": ["1.98", "2.47 (unfinished)", "2.92 (unfinished)", "2.98 (unfinished)"], "moved_with_spin": false, "rise_in_the_cell's_pressure_from_start_to_top_GPa": 0.83}, "notes_on_the_results": {"doubts": ["The motion across the top is chiefly that of other atoms, so the barrier of the hopping atom's own step may differ.", "The host settled by 0.9 eV around this guest, so its cell is no longer quite the one that other guests met."]}}, {"cell": 2, "solution_energy_eV": {"r²SCAN": 0.81, "PBEsol": 0.42, "RPBE": 1.0}, "barrier_eV": {"r²SCAN": 0.75, "PBEsol": 0.82, "RPBE": 0.77}, "top_over_the_element_eV": {"r²SCAN": 1.56, "PBEsol": 1.23, "RPBE": 1.76}, "end_over_start_eV": {"r²SCAN": 0.5, "PBEsol": 0.42, "RPBE": 0.61}, "log10_of_the_hop's_rate_per_s": {"100 °C": {"r²SCAN": 2.8, "PBEsol": 1.9, "RPBE": 2.5, "spread": 0.9}, "400 °C": {"r²SCAN": 7.5, "PBEsol": 7.0, "RPBE": 7.4, "spread": 0.5}}, "in_r²SCAN": {"start's_distance_from_the_void_Å": 2.1, "at_the_start": {"neighbours": {"O": {"count": 8, "shortest_Å": 2.35, "mean_Å": 2.51}, "Ti": {"count": 11, "shortest_Å": 2.94, "mean_Å": 3.49}}, "charge_e": 1.98, "volume_Å³": 17.9, "moment_μB": 0.0, "cell's_moment_μB": 0.4, "atoms_near": "O 1.49 -1.72 -0.58; O -1.58 0.48 1.73; O -0.18 -0.85 -2.26; O -1.25 1.39 -1.62; O 1.36 1.50 -1.50; O -1.47 -2.09 0.01; O 2.43 0.23 1.03; O 0.41 -2.04 1.78; Ti -1.36 2.42 0.98; Ti 0.19 -3.12 -0.05; Ti 1.42 0.03 -2.94; Ti 2.42 -1.91 1.18; Ti -2.31 -1.57 1.79; Ti 3.15 1.21 -0.62; Ti -1.74 -0.01 -3.03; Ti 0.05 2.99 -1.97"}, "host_atoms_displaced_over_1_Å_at_the_start": {"O": 1, "Ti": 1}, "rise_in_the_cell's_pressure_on_insertion_GPa": 3.28, "estimated_change_at_a_relaxed_volume_eV": {"solution_energy": -0.24, "barrier": 0.03}, "at_the_top": {"neighbours": {"N": {"count": 1, "shortest_Å": 3.15, "mean_Å": 3.15}, "O": {"count": 7, "shortest_Å": 2.32, "mean_Å": 2.57}, "Ti": {"count": 11, "shortest_Å": 2.86, "mean_Å": 3.42}}, "charge_e": 1.79, "volume_Å³": 18.7, "moment_μB": 0.0, "cell's_moment_μB": 0.8, "atoms_near": "O -0.73 0.52 2.14; O -0.81 -2.16 0.41; O -0.33 1.54 -1.77; O 2.02 -1.24 -0.32; O 1.85 1.80 -0.33; Ti 1.82 0.87 -2.03; O 0.71 -0.50 -2.73; Ti -0.41 2.45 1.48; O 1.16 -1.93 2.11; Ti -1.61 -1.52 2.17; Ti 1.01 -2.94 0.22; Ti -1.26 0.07 -2.86; N -2.26 2.13 0.50; O -2.76 0.47 -1.62; Ti -2.07 2.49 -1.44; N -3.21 -0.64 1.41"}, "moving_most_across_the_top": "O, 2.6 Å from the guest", "at_the_end": {"neighbours": {"N": {"count": 3, "shortest_Å": 2.55, "mean_Å": 2.72}, "O": {"count": 4, "shortest_Å": 2.32, "mean_Å": 2.4}, "Ti": {"count": 12, "shortest_Å": 2.83, "mean_Å": 3.36}}, "charge_e": 1.66, "volume_Å³": 17.9, "moment_μB": 0.0, "cell's_moment_μB": 0.4}, "jump_Å": 2.15, "neighbours_left_behind": 11, "other_atoms_that_moved_over_1_Å": ["Ti 1.4", "O 1.3"], "band": [[0.0, 0.0], [0.0, 0.13], [0.1, 0.13], [0.1, 0.48], [0.4, 0.78], [0.6, 0.74], [0.8], [0.73], [1.9, 0.62], [2.1, 0.61]], "band's_warnings": ["neb_end_point"], "other_bands'_tops_eV": ["1.13"], "moved_with_spin": false, "rise_in_the_cell's_pressure_from_start_to_top_GPa": -0.18}}, {"cell": 2, "solution_energy_eV": {"r²SCAN": 0.41, "PBEsol": 0.11, "RPBE": 0.54}, "barrier_eV": {"r²SCAN": 0.88, "PBEsol": 0.76, "RPBE": 1.0}, "top_over_the_element_eV": {"r²SCAN": 1.29, "RPBE": 1.54}, "end_over_start_eV": {"r²SCAN": 0.36, "PBEsol": 0.12, "RPBE": 0.47}, "log10_of_the_hop's_rate_per_s": {"100 °C": {"r²SCAN": 1.0, "PBEsol": 2.6, "RPBE": -0.6, "spread": 3.2}, "400 °C": {"r²SCAN": 6.6, "PBEsol": 7.5, "RPBE": 5.7, "spread": 1.8}}, "in_r²SCAN": {"start's_distance_from_the_void_Å": 1.2, "at_the_start": {"neighbours": {"N": {"count": 3, "shortest_Å": 2.6, "mean_Å": 2.62}, "O": {"count": 4, "shortest_Å": 2.36, "mean_Å": 2.45}, "Ti": {"count": 13, "shortest_Å": 3.11, "mean_Å": 3.58}}, "charge_e": 1.99, "volume_Å³": 18.1, "moment_μB": 0.0, "atoms_near": "O 0.08 1.62 1.72; O 0.59 1.70 -1.63; O 1.29 -1.14 1.79; O -0.24 -1.83 -1.69; N -1.76 -0.74 1.77; N 2.42 -0.47 -0.84; N -2.11 0.06 -1.59; Ti -0.31 -1.06 2.90; Ti -1.64 1.98 -1.86; Ti -2.39 -1.90 -1.22; N -1.41 2.98 -0.35; Ti 3.09 -0.69 0.99; Ti 2.01 0.48 -2.61; Ti 1.94 -2.28 -1.87"}, "host_atoms_displaced_over_1_Å_at_the_start": {"N": 1, "Ti": 2}, "rise_in_the_cell's_pressure_on_insertion_GPa": 3.13, "estimated_change_at_a_relaxed_volume_eV": {"solution_energy": -0.22, "barrier": 0.12}, "at_the_top": {"neighbours": {"N": {"count": 3, "shortest_Å": 2.61, "mean_Å": 2.67}, "O": {"count": 5, "shortest_Å": 2.36, "mean_Å": 2.58}, "Ti": {"count": 10, "shortest_Å": 2.89, "mean_Å": 3.41}}, "charge_e": 1.87, "volume_Å³": 18.0, "moment_μB": 0.1, "cell's_moment_μB": 1.7, "atoms_near": "O 0.12 -0.32 -2.33; O 1.75 0.47 1.59; O 1.92 -1.50 -0.55; O -2.19 -1.29 -0.22; N -1.39 0.87 2.03; N -0.30 -1.70 2.01; N -1.56 1.56 -1.64; Ti -2.16 -0.27 -1.89; Ti 1.59 -1.48 2.06; Ti 0.43 1.75 2.40; O 0.40 2.97 0.75; Ti -2.19 -1.10 2.02; Ti -0.30 2.95 -1.16; N 2.73 1.15 -1.33; Ti 2.27 -0.59 -2.41; Ti 3.37 1.05 0.48"}, "moving_most_across_the_top": "Ti, 3.0 Å from the guest", "at_the_end": {"neighbours": {"N": {"count": 1, "shortest_Å": 2.5, "mean_Å": 2.5}, "O": {"count": 6, "shortest_Å": 2.3, "mean_Å": 2.54}, "Ti": {"count": 12, "shortest_Å": 2.82, "mean_Å": 3.43}}, "charge_e": 1.67, "volume_Å³": 18.4, "moment_μB": 0.0, "cell's_moment_μB": 0.2}, "jump_Å": 3.01, "neighbours_left_behind": 13, "other_atoms_that_moved_over_1_Å": ["Ti 1.8", "Ti 1.2"], "band": [[0.0, 0.0], [0.1, 0.12], [0.4, 0.6], [0.8, 0.85], [1.2, 0.49], [1.4, 0.26], [1.6, 0.63], [1.9, 0.94], [2.2, 0.74], [2.6, 0.52], [3.0, 0.38]], "moved_with_spin": false, "rise_in_the_cell's_pressure_from_start_to_top_GPa": -0.99}}, {"cell": 3, "solution_energy_eV": {"r²SCAN": -2.22, "PBEsol": -2.47, "RPBE": -1.74}, "barrier_eV": {"r²SCAN": 2.16, "PBEsol": 2.53, "RPBE": 2.08}, "top_over_the_element_eV": {"r²SCAN": -0.07, "PBEsol": 0.06, "RPBE": 0.34}, "end_over_start_eV": {"r²SCAN": 2.03, "PBEsol": 2.28, "RPBE": 1.76}, "log10_of_the_hop's_rate_per_s": {"100 °C": {"r²SCAN": -16.2, "PBEsol": -21.3, "RPBE": -15.2, "spread": 6.1}, "400 °C": {"r²SCAN": -3.0, "PBEsol": -5.8, "RPBE": -2.4, "spread": 3.4}}, "host_settled_by_eV": {"r²SCAN": 0.28}, "in_r²SCAN": {"start's_distance_from_the_void_Å": 2.5, "at_the_start": {"neighbours": {"N": {"count": 2, "shortest_Å": 2.6, "mean_Å": 2.91}, "O": {"count": 6, "shortest_Å": 2.28, "mean_Å": 2.42}, "Ti": {"count": 13, "shortest_Å": 3.01, "mean_Å": 3.51}}, "charge_e": 1.93, "volume_Å³": 16.9, "moment_μB": 0.0, "cell's_moment_μB": 0.6, "atoms_near": "O 1.26 -0.95 1.65; O -1.68 -1.55 -0.15; O 0.23 0.98 -2.07; O 0.18 1.51 1.83; O 0.74 -2.02 -1.05; N -2.19 1.39 0.14; O 2.78 0.54 -0.59; Ti -0.65 2.91 0.39; Ti 2.51 -1.76 0.16; Ti -1.77 1.74 -1.92; Ti 0.04 0.00 3.17; N -2.05 -0.41 -2.46; Ti -0.26 -0.52 -3.37; Ti -0.80 -3.29 -0.57; Ti -2.36 -1.87 1.67; Ti -3.33 -0.29 -0.85"}, "host_atoms_displaced_over_1_Å_at_the_start": {"N": 3, "O": 2, "Ti": 2}, "rise_in_the_cell's_pressure_on_insertion_GPa": 2.49, "estimated_change_at_a_relaxed_volume_eV": {"solution_energy": 0.13, "barrier": -0.05}, "at_the_top": {"neighbours": {"N": {"count": 1, "shortest_Å": 2.63, "mean_Å": 2.63}, "O": {"count": 4, "shortest_Å": 2.24, "mean_Å": 2.4}, "Ti": {"count": 10, "shortest_Å": 2.79, "mean_Å": 3.43}}, "charge_e": 1.87, "volume_Å³": 19.5, "moment_μB": 0.0, "cell's_moment_μB": 1.0, "atoms_near": "O -1.65 1.15 0.98; O 1.00 0.83 -1.92; O -1.25 -2.17 0.03; O 1.85 1.62 0.59; N 1.83 -1.87 0.22; Ti 0.34 -2.53 -1.13; Ti 1.25 2.75 -1.11; Ti 3.17 0.57 -0.57; N -0.37 -1.13 3.06; Ti -2.14 -0.07 2.50; O -1.60 0.69 -2.83; Ti -0.95 -2.61 1.82; N -0.39 3.35 -0.27; O -1.19 -2.15 -2.40; O 0.47 1.94 2.81; Ti -2.39 2.48 -0.59; Ti -1.04 2.83 1.88; Ti 2.40 0.98 2.44"}, "moving_most_across_the_top": "the guest", "at_the_end": {"neighbours": {"N": {"count": 2, "shortest_Å": 2.56, "mean_Å": 2.73}, "O": {"count": 5, "shortest_Å": 2.31, "mean_Å": 2.46}, "Ti": {"count": 11, "shortest_Å": 2.98, "mean_Å": 3.42}}, "charge_e": 1.86, "volume_Å³": 18.4, "moment_μB": 0.0, "cell's_moment_μB": 0.4}, "jump_Å": 2.65, "neighbours_left_behind": 13, "other_atoms_that_moved_over_1_Å": ["O 1.1"], "band": [[0.0, 0.0], [0.0, 0.21], [0.1, 0.18], [0.1, 0.32], [0.2, 0.71], [0.3, 0.77], [0.8, 1.22], [1.5, 1.93], [2.1, 2.27], [2.5, 2.18], [2.6, 2.11]], "other_bands'_tops_eV": ["2.27", "2.27", "3.16 (unfinished)", "3.98 (unfinished)"], "moved_with_spin": false, "rise_in_the_cell's_pressure_from_start_to_top_GPa": 1.39}}, {"cell": 3, "doubts": ["Some of these results are doubtful; see the notes after them."], "solution_energy_eV": {"r²SCAN": -2.27, "PBEsol": -2.61, "RPBE": -1.61}, "barrier_eV": {"r²SCAN": 3.08, "PBEsol": 2.94, "RPBE": 2.65}, "top_over_the_element_eV": {"r²SCAN": 0.81, "PBEsol": 0.33, "RPBE": 1.04}, "end_over_start_eV": {"r²SCAN": 2.79, "PBEsol": 2.69, "RPBE": 2.07}, "log10_of_the_hop's_rate_per_s": {"100 °C": {"r²SCAN": -28.7, "PBEsol": -26.9, "RPBE": -22.9, "spread": 5.8}, "400 °C": {"r²SCAN": -9.9, "PBEsol": -8.9, "RPBE": -6.7, "spread": 3.2}}, "host_settled_by_eV": {"r²SCAN": 0.97}, "in_r²SCAN": {"start's_distance_from_the_void_Å": 0.5, "at_the_start": {"neighbours": {"N": {"count": 3, "shortest_Å": 2.48, "mean_Å": 2.57}, "O": {"count": 4, "shortest_Å": 2.5, "mean_Å": 2.58}, "Ti": {"count": 13, "shortest_Å": 3.12, "mean_Å": 3.51}}, "charge_e": 1.92, "volume_Å³": 19.4, "moment_μB": 0.0, "cell's_moment_μB": 0.3, "atoms_near": "N -2.41 -0.24 0.56; O 1.79 -0.25 1.72; O -0.59 -1.44 2.00; N 0.79 -0.35 -2.42; O -1.69 1.62 -1.10; N 1.78 -1.98 -0.09; O -1.03 -2.27 -1.01; Ti -0.68 0.95 -2.90; Ti 1.17 -2.24 1.92; Ti -2.06 -2.28 0.94; Ti -1.86 0.02 2.66; N -1.67 1.91 2.06; Ti 3.27 -0.52 0.49; O 0.44 2.59 -2.09; Ti -2.88 1.95 0.49; Ti 2.36 -1.62 -2.05; Ti -0.28 -2.00 -2.93"}, "host_atoms_displaced_over_1_Å_at_the_start": {"N": 10, "O": 6, "Ti": 14}, "rise_in_the_cell's_pressure_on_insertion_GPa": 0.66, "estimated_change_at_a_relaxed_volume_eV": {"solution_energy": -0.08, "barrier": -0.43}, "at_the_top": {"neighbours": {"N": {"count": 4, "shortest_Å": 2.3, "mean_Å": 2.76}, "O": {"count": 3, "shortest_Å": 2.2, "mean_Å": 2.43}, "Ti": {"count": 12, "shortest_Å": 2.74, "mean_Å": 3.42}}, "charge_e": 1.65, "volume_Å³": 19.7, "moment_μB": 0.0, "cell's_moment_μB": 0.8, "atoms_near": "O 1.25 -1.48 1.05; N -1.60 1.35 0.95; O -1.62 -1.25 -1.16; O 2.68 0.08 -0.48; Ti 0.01 -2.00 -1.88; N 1.63 1.46 1.70; Ti 2.14 1.90 -0.28; Ti 0.01 2.63 1.30; N -0.59 -0.93 2.73; N 0.43 2.94 -0.64; Ti -2.18 0.25 2.54; Ti -3.20 1.19 -0.27; Ti 0.69 0.63 3.35; Ti 3.07 -1.62 0.47; N 1.70 -2.88 -1.27; Ti 0.92 -3.44 0.46"}, "moving_most_across_the_top": "O, 2.7 Å from the guest", "at_the_end": {"neighbours": {"N": {"count": 3, "shortest_Å": 2.3, "mean_Å": 2.55}, "O": {"count": 3, "shortest_Å": 2.22, "mean_Å": 2.28}, "Ti": {"count": 12, "shortest_Å": 2.81, "mean_Å": 3.37}}, "charge_e": 1.73, "volume_Å³": 17.7, "moment_μB": 0.0, "cell's_moment_μB": 0.1}, "jump_Å": 3.74, "neighbours_left_behind": 15, "other_atoms_that_moved_over_1_Å": [], "band": [[0.0, 0.0], [0.1, 0.18], [0.1, 0.47], [1.1, 0.69], [2.2, 1.72], [3.4, 3.09], [3.7, 2.85]], "band's_warnings": ["neb_end_point"], "other_bands'_tops_eV": ["2.48 (to no well)", "3.23 (unfinished)", "3.53 (unfinished)"], "moved_with_spin": false, "rise_in_the_cell's_pressure_from_start_to_top_GPa": 2.36}, "notes_on_the_results": {"doubts": ["The host settled by 1.0 eV around this guest, so its cell is no longer quite the one that other guests met."]}}], "run_times": ["a search for paths on the learned potential PET-MAD-S 1.6 (121 atoms): 7,103 s on 16 vCPUs (AMD EPYC).", "r²SCAN relaxations and elastic bands in our DFT code, for a guest in a void, 14 runs (121 atoms): 38 to 160 s each on one H100.", "searches for saddles and their ends with a learned potential, and not DFT, 7 runs (121 atoms): 17 to 103 s each on one shared H100.", "searches for lower electronic states, and single points in r²SCAN, PBEsol and RPBE, in our DFT code, 9 runs (120 to 121 atoms): 51 to 274 s each on one H100.", "a search for paths on the learned potential PET-MAD-S 1.6, 4 runs (121 atoms): 1,598 to 2,151 s each on 4 vCPUs (Intel Xeon).", "r²SCAN relaxation of an element's crystal in our DFT code (4 atoms): 1,844 s on 8 vCPUs (Intel Xeon).", "PBEsol relaxation of an element's crystal in our DFT code (4 atoms): 77 s on 8 vCPUs (Intel Xeon).", "RPBE relaxation of an element's crystal in our DFT code (4 atoms): 45 s on 8 vCPUs (AMD EPYC).", "searches for lower electronic states, and single points in r²SCAN, PBEsol and RPBE, in our DFT code, 3 runs (120 atoms): 40 to 101 s each on one H200."]}